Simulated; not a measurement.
{"formula": "TiOF2", "space_group": "P4/mmm", "property": "effective masses", "method": {"name": "r²SCAN without spin–orbit coupling or phonons, as the bare bands' conductivity masses, averaged over each edge's carriers at 300 K", "program": "The DFT code and BoltzTraP2 26.3.1", "known_error": "In our tests against HSE06 with spin–orbit coupling, r²SCAN's mean masses were 8% off for the electrons of 12 semiconductors and 13% off for the holes of nine, which were mostly too light."}, "notes": ["A carrier's mass is the harmonic mean over directions.", "The distance to the next band is the least at one k-point, among the states within 0.1 eV of the edge.", "Values are capped at 50 mₑ. A heavier mass is only rough, and the interpolation's noise can make it far too light.", "The remaining notes are on the crystal's structure and ground state.", "The gap of a halide in r²SCAN is typically 25 to 35% too narrow, by our tests."], "values": {"electron_mass_mₑ": 1.6, "electron_masses_by_direction_mₑ": {"in the ab plane": 1.1, "along c": "over 50"}, "electron_density_of_states_mass_mₑ": 3.4, "effective_density_of_conduction_states_at_300_K_per_cm3": 1.6e+20, "conduction_bottom_at": "Γ", "distance_to_the_next_conduction_band_eV": 0.12, "hole_mass_mₑ": 1.0, "hole_masses_by_direction_mₑ": {"in the ab plane": 3.2, "along c": 0.43}, "hole_density_of_states_mass_mₑ": 6.3, "effective_density_of_valence_states_at_300_K_per_cm3": 3.9e+20, "valence_top_at": "X", "distance_to_the_next_valence_band_eV": 0.0}, "structure": {"cell": {"a": 3.904, "c": 3.664}, "sites": [["Ti", "1a", 0, 0, 0], ["O", "1b", 0, 0, 0.5], ["F", "2f", 0, 0.5, 0]], "relaxed_in": "r²SCAN", "starting_structure": "a calculated one from the Materials Project"}, "ground_state": {"method": "r²SCAN", "program": "dft", "energy_above_hull_meV_per_atom": 109, "magnetic_order": "none"}, "notes_on_the_results": {"notes": ["Electrons, whose edge lies at Γ: 1.07 mₑ in the ab plane and 64 along c, with a harmonic mean of 1.59. Their density-of-states mass, with all bands and valleys, is 3.38 mₑ. At the edge's own wavevector, the next band lies 0.22 eV higher. Among the states within 0.1 eV of the edge, that vertical distance falls to about 0.12 eV.", "The valence band comes within 0.02 eV of its top at Γ too.", "The remaining notes are on the crystal's structure and ground state.", "The crystal lies 109 meV per atom above another structure of this formula, one from our own calculations in space group P3_121."]}, "run_times": {"this_property": ["r²SCAN single point with band energies, 7 runs (4 atoms, 144 k-points): from 3 s (bands at 1 k-point) to 8 s (bands at 90 k-points) on 4 vCPUs (Intel Xeon), summing to 41 s.", "BoltzTraP2, band interpolation and Boltzmann transport (4 atoms, 6 bands, 685 irreducible k-points): 50 s on 4 vCPUs (Intel Xeon).", "Together these used 6.1 vCPU-minutes."]}}